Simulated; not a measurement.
{"series": "Responses to fields and strains: GaN with 16 In on cation sites, in a cell of 48 formula units, as a film", "what_changes": "the strain", "about": "These values are gathered from the members' own records, and the series may have further members that aren't given here. A pair of members is compared in the methods that have both. The methods disagree on it if two put it in opposite orders, each by more than any stated margin, and it's otherwise too close to tell if one is within that margin. Signs are counted likewise. A percentage is null where the mean size is within the margin. Agreement between methods doesn't show that they're right.", "quantities": [{"quantity": "the wurtzite phase's static permittivity along c", "methods_and_checks": ["DFT, for one domain at 0 K, from structures that the learned potential PET-MAD proposed. Each functional has its own relaxations. Against measurements, the static permittivity of stress-free cells in r²SCAN+rVV10 had errors of +0 to +1% (2 values) in GaN."], "members": [{"member": "-3%", "r²SCAN+rVV10": 11.4, "r²SCAN": 11.52, "PBEsol": 12.26, "LDA": 11.67}, {"member": "-2%", "r²SCAN+rVV10": 11.53, "r²SCAN": 11.65, "PBEsol": 12.41, "LDA": 11.8}, {"member": "-1%", "r²SCAN+rVV10": 11.68, "r²SCAN": 11.8, "PBEsol": 12.59, "LDA": 11.96}, {"member": "0%", "r²SCAN+rVV10": 11.85, "r²SCAN": 11.96, "PBEsol": 12.8, "LDA": 12.15}, {"member": "1%", "r²SCAN+rVV10": 12.05, "r²SCAN": 12.15, "PBEsol": 13.05, "LDA": 12.36}, {"member": "2%", "r²SCAN+rVV10": 12.27, "r²SCAN": 12.35, "PBEsol": 13.33, "LDA": 12.6}, {"member": "3%", "r²SCAN+rVV10": 12.51, "r²SCAN": 12.58, "PBEsol": 13.66, "LDA": 12.88}], "agreement": {"margin": 0.05, "all methods": {"on_each_member's_sign": {"agree": 7, "disagree": 0}, "on_each_pair's_order": {"agree": 21, "disagree": 0}}, "r²SCAN against r²SCAN+rVV10": {"on_each_member's_sign": {"agree": 7, "disagree": 0}, "on_each_pair's_order": {"agree": 21, "disagree": 0}, "mean_difference": 0.103, "mean_absolute_difference_as_percent_of_the_mean_size": 0.9, "mean_absolute_difference_in_changes_between_members_as_percent_of_their_mean_size": 4.8}, "PBEsol against r²SCAN+rVV10": {"on_each_member's_sign": {"agree": 7, "disagree": 0}, "on_each_pair's_order": {"agree": 21, "disagree": 0}, "mean_difference": 0.973, "mean_absolute_difference_as_percent_of_the_mean_size": 8.2, "mean_absolute_difference_in_changes_between_members_as_percent_of_their_mean_size": 25.5}, "LDA against r²SCAN+rVV10": {"on_each_member's_sign": {"agree": 7, "disagree": 0}, "on_each_pair's_order": {"agree": 21, "disagree": 0}, "mean_difference": 0.304, "mean_absolute_difference_as_percent_of_the_mean_size": 2.6, "mean_absolute_difference_in_changes_between_members_as_percent_of_their_mean_size": 8.7}}}, {"quantity": "the wurtzite phase's e33, in C/m²", "methods_and_checks": ["DFT, for one domain at 0 K, from structures that the learned potential PET-MAD proposed. Each functional has its own relaxations. This quantity wasn't checked against measurements in GaN."], "members": [{"member": "-3%", "r²SCAN+rVV10": 0.61, "r²SCAN": 0.54, "PBEsol": 0.56, "LDA": 0.63}, {"member": "-2%", "r²SCAN+rVV10": 0.73, "r²SCAN": 0.66, "PBEsol": 0.67, "LDA": 0.74}, {"member": "-1%", "r²SCAN+rVV10": 0.85, "r²SCAN": 0.78, "PBEsol": 0.79, "LDA": 0.86}, {"member": "0%", "r²SCAN+rVV10": 0.98, "r²SCAN": 0.91, "PBEsol": 0.91, "LDA": 0.98}, {"member": "1%", "r²SCAN+rVV10": 1.12, "r²SCAN": 1.05, "PBEsol": 1.05, "LDA": 1.11}, {"member": "2%", "r²SCAN+rVV10": 1.27, "r²SCAN": 1.2, "PBEsol": 1.19, "LDA": 1.25}, {"member": "3%", "r²SCAN+rVV10": 1.43, "r²SCAN": 1.35, "PBEsol": 1.35, "LDA": 1.41}], "agreement": {"margin": 0.015, "all methods": {"on_each_member's_sign": {"agree": 7, "disagree": 0}, "on_each_pair's_order": {"agree": 21, "disagree": 0}}, "r²SCAN against r²SCAN+rVV10": {"on_each_member's_sign": {"agree": 7, "disagree": 0}, "on_each_pair's_order": {"agree": 21, "disagree": 0}, "mean_difference": -0.0714, "mean_absolute_difference_as_percent_of_the_mean_size": 7.2, "mean_absolute_difference_in_changes_between_members_as_percent_of_their_mean_size": 0.8}, "PBEsol against r²SCAN+rVV10": {"on_each_member's_sign": {"agree": 7, "disagree": 0}, "on_each_pair's_order": {"agree": 21, "disagree": 0}, "mean_difference": -0.0671, "mean_absolute_difference_as_percent_of_the_mean_size": 6.7, "mean_absolute_difference_in_changes_between_members_as_percent_of_their_mean_size": 3.7}, "LDA against r²SCAN+rVV10": {"on_each_member's_sign": {"agree": 7, "disagree": 0}, "on_each_pair's_order": {"agree": 21, "disagree": 0}, "mean_difference": -0.00143, "mean_absolute_difference_as_percent_of_the_mean_size": 1.3, "mean_absolute_difference_in_changes_between_members_as_percent_of_their_mean_size": 5.2}}}, {"quantity": "the wurtzite phase's d33 with its plane clamped, in pm/V", "methods_and_checks": ["DFT, for one domain at 0 K, from structures that the learned potential PET-MAD proposed. Each functional has its own relaxations. This quantity wasn't checked against measurements in GaN."], "members": [{"member": "-3%", "r²SCAN+rVV10": 1.57, "r²SCAN": 1.42, "PBEsol": 1.51, "LDA": 1.59}, {"member": "-2%", "r²SCAN+rVV10": 1.97, "r²SCAN": 1.82, "PBEsol": 1.91, "LDA": 1.97}, {"member": "-1%", "r²SCAN+rVV10": 2.45, "r²SCAN": 2.28, "PBEsol": 2.38, "LDA": 2.41}, {"member": "0%", "r²SCAN+rVV10": 2.99, "r²SCAN": 2.82, "PBEsol": 2.92, "LDA": 2.92}, {"member": "1%", "r²SCAN+rVV10": 3.63, "r²SCAN": 3.44, "PBEsol": 3.56, "LDA": 3.52}, {"member": "2%", "r²SCAN+rVV10": 4.38, "r²SCAN": 4.18, "PBEsol": 4.31, "LDA": 4.23}, {"member": "3%", "r²SCAN+rVV10": 5.27, "r²SCAN": 5.04, "PBEsol": 5.21, "LDA": 5.07}], "agreement": {"margin": 0.05, "all methods": {"on_each_member's_sign": {"agree": 7, "disagree": 0}, "on_each_pair's_order": {"agree": 21, "disagree": 0}}, "r²SCAN against r²SCAN+rVV10": {"on_each_member's_sign": {"agree": 7, "disagree": 0}, "on_each_pair's_order": {"agree": 21, "disagree": 0}, "mean_difference": -0.18, "mean_absolute_difference_as_percent_of_the_mean_size": 5.7, "mean_absolute_difference_in_changes_between_members_as_percent_of_their_mean_size": 2.1}, "PBEsol against r²SCAN+rVV10": {"on_each_member's_sign": {"agree": 7, "disagree": 0}, "on_each_pair's_order": {"agree": 21, "disagree": 0}, "mean_difference": -0.0657, "mean_absolute_difference_as_percent_of_the_mean_size": 2.1, "mean_absolute_difference_in_changes_between_members_as_percent_of_their_mean_size": 0.4}, "LDA against r²SCAN+rVV10": {"on_each_member's_sign": {"agree": 7, "disagree": 0}, "on_each_pair's_order": {"agree": 21, "disagree": 0}, "mean_difference": -0.0786, "mean_absolute_difference_as_percent_of_the_mean_size": 2.7, "mean_absolute_difference_in_changes_between_members_as_percent_of_their_mean_size": 6.0}}}, {"quantity": "the wurtzite phase's thickness coupling kt², in %", "methods_and_checks": ["DFT, for one domain at 0 K, from structures that the learned potential PET-MAD proposed. Each functional has its own relaxations. This quantity wasn't checked against measurements in GaN."], "members": [{"member": "-3%", "r²SCAN+rVV10": 0.9, "r²SCAN": 0.8, "PBEsol": 0.8, "LDA": 1.0}, {"member": "-2%", "r²SCAN+rVV10": 1.4, "r²SCAN": 1.2, "PBEsol": 1.2, "LDA": 1.4}, {"member": "-1%", "r²SCAN+rVV10": 2.0, "r²SCAN": 1.7, "PBEsol": 1.7, "LDA": 1.9}, {"member": "0%", "r²SCAN+rVV10": 2.7, "r²SCAN": 2.4, "PBEsol": 2.3, "LDA": 2.6}, {"member": "1%", "r²SCAN+rVV10": 3.7, "r²SCAN": 3.3, "PBEsol": 3.1, "LDA": 3.5}, {"member": "2%", "r²SCAN+rVV10": 4.9, "r²SCAN": 4.4, "PBEsol": 4.2, "LDA": 4.5}, {"member": "3%", "r²SCAN+rVV10": 6.4, "r²SCAN": 5.8, "PBEsol": 5.5, "LDA": 5.9}], "agreement": {"margin": 0.15, "all methods": {"on_each_member's_sign": {"agree": 7, "disagree": 0}, "on_each_pair's_order": {"agree": 21, "disagree": 0}}, "r²SCAN against r²SCAN+rVV10": {"on_each_member's_sign": {"agree": 7, "disagree": 0}, "on_each_pair's_order": {"agree": 21, "disagree": 0}, "mean_difference": -0.343, "mean_absolute_difference_as_percent_of_the_mean_size": 10.9, "mean_absolute_difference_in_changes_between_members_as_percent_of_their_mean_size": 8.7}, "PBEsol against r²SCAN+rVV10": {"on_each_member's_sign": {"agree": 7, "disagree": 0}, "on_each_pair's_order": {"agree": 21, "disagree": 0}, "mean_difference": -0.457, "mean_absolute_difference_as_percent_of_the_mean_size": 14.5, "mean_absolute_difference_in_changes_between_members_as_percent_of_their_mean_size": 14.7}, "LDA against r²SCAN+rVV10": {"on_each_member's_sign": {"agree": 7, "disagree": 0}, "on_each_pair's_order": {"agree": 21, "disagree": 0}, "mean_difference": -0.171, "mean_absolute_difference_as_percent_of_the_mean_size": 6.4, "mean_absolute_difference_in_changes_between_members_as_percent_of_their_mean_size": 10.7}}}, {"quantity": "the wurtzite phase's C33, in GPa", "methods_and_checks": ["DFT, for one domain at 0 K, from structures that the learned potential PET-MAD proposed. Each functional has its own relaxations. Against measurements, the stiffness of stress-free cells in r²SCAN+rVV10 had errors of −2 to +5% (5 values) in GaN."], "members": [{"member": "-3%", "r²SCAN+rVV10": 390.0, "r²SCAN": 384.0, "PBEsol": 371.0, "LDA": 398.0}, {"member": "-2%", "r²SCAN+rVV10": 369.0, "r²SCAN": 363.0, "PBEsol": 351.0, "LDA": 376.0}, {"member": "-1%", "r²SCAN+rVV10": 348.0, "r²SCAN": 343.0, "PBEsol": 331.0, "LDA": 355.0}, {"member": "0%", "r²SCAN+rVV10": 328.0, "r²SCAN": 324.0, "PBEsol": 313.0, "LDA": 335.0}, {"member": "1%", "r²SCAN+rVV10": 309.0, "r²SCAN": 305.0, "PBEsol": 294.0, "LDA": 316.0}, {"member": "2%", "r²SCAN+rVV10": 290.0, "r²SCAN": 287.0, "PBEsol": 276.0, "LDA": 296.0}, {"member": "3%", "r²SCAN+rVV10": 271.0, "r²SCAN": 269.0, "PBEsol": 259.0, "LDA": 277.0}], "agreement": {"margin": 1.5, "all methods": {"on_each_member's_sign": {"agree": 7, "disagree": 0}, "on_each_pair's_order": {"agree": 21, "disagree": 0}}, "r²SCAN against r²SCAN+rVV10": {"on_each_member's_sign": {"agree": 7, "disagree": 0}, "on_each_pair's_order": {"agree": 21, "disagree": 0}, "mean_difference": -4.29, "mean_absolute_difference_as_percent_of_the_mean_size": 1.3, "mean_absolute_difference_in_changes_between_members_as_percent_of_their_mean_size": 3.4}, "PBEsol against r²SCAN+rVV10": {"on_each_member's_sign": {"agree": 7, "disagree": 0}, "on_each_pair's_order": {"agree": 21, "disagree": 0}, "mean_difference": -15.7, "mean_absolute_difference_as_percent_of_the_mean_size": 4.8, "mean_absolute_difference_in_changes_between_members_as_percent_of_their_mean_size": 5.6}, "LDA against r²SCAN+rVV10": {"on_each_member's_sign": {"agree": 7, "disagree": 0}, "on_each_pair's_order": {"agree": 21, "disagree": 0}, "mean_difference": 6.86, "mean_absolute_difference_as_percent_of_the_mean_size": 2.1, "mean_absolute_difference_in_changes_between_members_as_percent_of_their_mean_size": 1.4}}}]}